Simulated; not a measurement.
{"formula": "MgGe2O5", "space_group": "P-1", "property": "point defect", "of": {"defect": "Cr on Mg's site"}, "method": {"name": "r²SCAN supercell at one k-point, searched from several starting structures in PBEsol, relaxed in VASP, given its energies by single points in our DFT code, corrected for its size, and set against HSE06's band edges", "program": "VASP 6.6.1 for the supercells' structures, with our DFT code for their energies, our DFT code for the band edges and the permittivity, and pydefect 0.10.1 for the correction", "known_error": "Twenty-nine levels of Ti to Cu, nearly all in tetrahedral semiconductors, were 0.2 eV from measured ones on average, but both in gaps of over 3.5 eV were 0.8 too high; formation energies were 0.5 eV off for Schottky and Frenkel pairs, nearly all in halides, and a like calculation of neutral oxygen vacancies was 0.8 eV off. All those tests but the oxygen vacancies' had VASP's energies for the supercells, and not our DFT code's. The cells weren't relaxed again in our DFT code, which would usually change the energies only slightly. A capture's relaxation and emission peak are more sensitive to that."}, "notes": ["Charges from +4 to 0 were calculated, in a supercell of 80 atoms whose images lie 9.6 Å apart. There, at one mean-value k-point, away from Γ, VASP relaxed 31 defect structures with PBEsol, and then, with r²SCAN, the best at each charge that the defect held. A relaxation stops, often at its first step in the second functional, once it is predicted to gain under 4 meV more in the first or 8 meV in the second, and that gain is counted. One that runs out of steps may have up to 50 meV left. The size correction (after Kumagai and Oba) uses a static permittivity of 10.5 to 12.9 by axis.", "The remaining notes are on the crystal's structure and ground state.", "The gap in r²SCAN is typically 20 to 30% too narrow, by our tests."], "caution": "Some of these results are doubtful; see the notes after them.", "values": {"host_band_gap_eV": 4.66, "stable_charges": [3, 2, 1, 0], "further_charges_may_be_stable": true, "transition_levels": [{"charges": "+3/+2", "above_valence_band_eV": 0.62, "below_conduction_band_eV": 4.04}, {"charges": "+2/+1", "above_valence_band_eV": 0.74, "below_conduction_band_eV": 3.92}, {"charges": "+1/0", "above_valence_band_eV": 3.93, "below_conduction_band_eV": 0.73}], "formation_energy_with_fermi_level_at_valence_band_top_eV": {"+4": -3.92, "+3": -4.02, "+2": -3.4, "+1": -2.66, "0": 1.27}, "formation_energy_with_fermi_level_in_mid_gap_eV": -0.33, "growth_for_these_energies": {"favours_the_defect": "most", "chemical_potentials_from_elements_at_0_K_eV": {"Cr": -2.0, "Mg": -3.58}, "in_equilibrium_with": ["the phases into which the crystal would decompose, in its place", "elemental Ge", "solid GeO₂ from the Materials Project", "solid MgGeO₃ from the Materials Project", "solid Cr₂O₃ from the Materials Project"]}, "unpaired_electrons": {"+3": 1, "+2": 2, "+1": 3, "0": 4}, "capture_of_a_carrier": {"charge_before": 2, "captures": "electron", "zero_phonon_line_eV": 3.92, "relaxation_energy_eV": 0.92, "mean_phonon_energy_meV": 79, "huang_rhys_factor": 11.7, "classical_barrier_to_nonradiative_capture_eV": 2.46, "emission_peak_if_radiative_eV": 3.0, "emission_width_at_300_K_eV": 0.66}}, "structure": {"cell": {"a": 5.081, "b": 5.491, "c": 6.727, "alpha": 105.87, "beta": 97.64, "gamma": 111.55}, "sites": [["Mg", "2i", 0.3628, 0.7321, 0.2604], ["Ge", "1a", 0, 0, 0], ["Ge", "1b", 0, 0, 0.5], ["Ge", "2i", 0.3083, 0.678, 0.7593], ["O", "2i", 0.0087, 0.356, 0.1507], ["O", "2i", 0.1215, 0.9542, 0.2504], ["O", "2i", 0.2847, 0.8559, 0.5776], ["O", "2i", 0.3122, 0.359, 0.6218], ["O", "2i", 0.408, 0.1965, 0.0045]], "relaxed_in": "r²SCAN", "starting_structure": "a guess, made by putting other elements into another crystal's structure, and relaxing or resizing it with learned potentials"}, "ground_state": {"method": "r²SCAN", "program": "our DFT code", "energy_above_hull_meV_per_atom": 33, "magnetic_order": "none"}, "notes_on_the_results": {"notes": ["Aligned by the mean electrostatic potential, HSE06's valence-band top lies 0.89 eV below r²SCAN's, and its conduction-band bottom 0.30 eV above r²SCAN's, whose gap is 3.48 eV with the supercell's settings. Unless it is said below, a deep level stays put while those edges move, so its depth changes by that edge's shift.", "The formation energies and levels are from single points in our DFT code with r²SCAN, at the same k-point, on the structures that VASP relaxed: the perfect cell's and the defect's at charges of +4, +3, +2, +1 and 0. The elements' energies are our DFT code's too, as the chemical potentials are. The structures, the spins, the orbitals that decide which states count and the relaxation that follows a capture are VASP's. So are r²SCAN's own gap and band edges above, and the energy by which the perfect crystal traps a carrier, which therefore compares only roughly with the energies here.", "At a charge of +3, with one unpaired electron and 73% of the atoms' spin on one Cr, it has 6 O at 1.61 to 2.02 Å, where Mg had 6 O at 2.02 to 2.30 Å, and 2 O atoms have moved 0.8 to 0.9 Å towards the defect's site. At a charge of +2, with two unpaired electrons and 87% of the atoms' spin on one Cr, it has 6 O at 1.85 to 2.19 Å, where Mg had 6 O at 2.02 to 2.30 Å. At a charge of +1, with three unpaired electrons and 96% of the atoms' spin on one Cr, it has 6 O at 1.95 to 2.20 Å, where Mg had 6 O at 2.02 to 2.30 Å. At a charge of 0, with four unpaired electrons and 95% of the atoms' spin on one Cr, it has 6 O at 2.01 to 2.39 Å, where Mg had 6 O at 2.02 to 2.30 Å.", "These energies put the crystal 33 meV per atom above its competing phases of other formulas, so it is taken as level with them, which narrows the chemical potentials' range or fixes them.", "At a charge of +2 the defect can capture an electron from the conduction-band bottom, which frees 3.92 eV. The atoms then move, by 1.3 amu^½ Å in mass-weighted distance, and give 0.92 eV to phonons, so the emission peaks at 3.00 eV. Of that relaxation, 0.40 eV is the correction for the cell's size, mostly for the ions' polarisation beyond it. The motion and its forces are only those within the cell. By the forces that set off that motion, the phonons' mean energy is 79 meV, and so the Huang–Rhys factor is 12. That makes the band 0.63 eV wide at half its height in the cold, and 0.66 eV at 300 K. The two states' parabolas cross 2.5 eV up, which is the classical barrier to capture without light. Any error in HSE06's gap passes into these energies. Stiff modes rule the phonons' mean energy, so the Huang–Rhys factor is a lower bound. This isn't the light of a transition within Cr's own d or f shells, which wasn't calculated. In our tests in GaN, this method's emission peaks were 0.15 to 0.9 eV too low.", "At a charge of 0 at least one starting structure didn't settle, or rearranged the whole cell, and is left out. Where Cr has a partly filled d or f shell, its levels are less sure, since r²SCAN misplaces such a shell. No run was made at a negative charge, since the search stops where PBEsol shows no level of the defect's own for more electrons, so such a state isn't ruled out.", "O₂ is taken as no richer than at 1000 K and 1 bar, and all else is at 0 K. With the Fermi level less than 2.66 eV above the valence-band top its energy is below zero, so it would form until it had pushed the Fermi level back.", "At a charge of +4, where it isn't stable, the last carriers may be the band's own, which only so small a cell holds near the defect. The size correction reaches 2.9 eV, so the energy at a charge of +4 and +3 is less sure. The level (+3/+2) lies inside r²SCAN's own valence band, and would leave the gap if it moved with that edge to HSE06's. The level (+2/+1) lies inside r²SCAN's own valence band, and would leave the gap if it moved with that edge to HSE06's. By this method, the last hole at a charge of +3 and +2 is bound hardly more deeply, if at all, than one that traps itself in the perfect crystal, which gains 0.91 eV with its self-interaction avoided. So it may belong or pass to the host, and those charges may not be stable. The charge +2 is stable by only 0.06 eV, which is within this method's error, so it may not be stable at all. Only the nearest neighbours are listed, so longer bonds may be left out. HSE06 often makes so wide a gap too narrow, by a few tenths of an eV or, in the widest, by over 2 eV, so levels may lie further from one edge or both than is given, and one just inside the true gap may be missed. The edges' error also passes into the formation energies of charged states, and of those with a shallow or localised carrier.", "The remaining notes are on the crystal's structure and ground state.", "Learned potentials relaxed some other structures of this formula and put them higher, and DFT didn't calculate them, so one may still be lower."]}, "run_times": {"this_property": ["Our DFT code, r²SCAN single point (16 atoms, 60 k-points): 7 s on 4 vCPUs (AMD EPYC).", "Our DFT code, HSE06 single point with band energies (16 atoms, 48 k-points, bands at 1 k-point): 63 s on 16 vCPUs (AMD EPYC).", "Our DFT code, r²SCAN single point with band energies (16 atoms, 120 k-points, bands at 4 k-points): 7 s on 16 vCPUs (AMD EPYC).", "Our DFT code, r²SCAN DFPT Γ-point phonons, permittivity and Born charges with their ground state (16 atoms, 60 k-points, further k-points of its own for the field's response): 37 s on 16 vCPUs (AMD EPYC).", "pydefect, finite-size charge corrections, 28 runs: 2 to 3 s each on 4 vCPUs, summing to 62 s.", "Our DFT code, r²SCAN single point, 6 runs (80 atoms, 1 k-point): from 15 s to 80 s (spin-polarised) on 4 vCPUs (Intel Xeon), summing to 5.8 min.", "Its runs, timed or not, include those on the perfect crystal, and any on an element, but not those behind its hull of competing phases."]}}